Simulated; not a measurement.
{"formula": "Ir6Sn5B2", "space_group": "P-62m", "property": "vacancy", "of": {"defect": "Sn vacancy", "site": ["Sn", "3g", 0.597, 0, 0.5], "charge": 0}, "method": {"name": "r²SCAN supercell, relaxed in a fixed cell", "program": "dft", "known_error": "In 25 pure metals the vacancy's energy was 0.3 eV from the measured one on average and up to 1.1 eV off; no alloy or metallic compound was checked, and of magnetic compounds only two oxides, whose O vacancies were 0.3 and 0.9 eV too high."}, "notes": ["It is in a supercell of 78 atoms that repeats every 11.2 Å.", "In the compound the chemical potential of Sn is at most its element's, and wherever it is lower, the vacancy costs less by as much.", "An element's sites are numbered in the order in which the structure lists them.", "The values leave out spin–orbit coupling."], "values": {"formation_energy_with_its_atom_put_in_its_element_eV": 1.13, "the_same_with_no_atom_moved_eV": 2.17, "element_as": "grey Sn (space group Fd-3m)", "change_of_net_moment_muB": 0.0}, "structure": {"cell": {"a": 6.645, "c": 5.611}, "sites": [["Ir", "6i", 0.2536, 0, 0.2456], ["Sn", "2c", "1/3", "2/3", 0], ["Sn", "3g", 0.597, 0, 0.5], ["B", "1a", 0, 0, 0], ["B", "1b", 0, 0, 0.5]], "relaxed_in": "r²SCAN", "starting_structure": "a measured one from the Crystallography Open Database"}, "ground_state": {"method": "r²SCAN", "program": "dft", "energy_above_hull_meV_per_atom": 0, "magnetic_order": "none"}, "notes_on_the_results": {"notes": ["Of the sites that DFT relaxed, the cheapest is Sn2. The energy with no atom moved is rough, since it adds the gain by relaxing as found on the relaxation's coarser k-points.", "Relaxing moves the nearest atoms: 1 B by 1.29 Å inwards; 6 Ir by 0.01 Å outwards on average. The distances that shorten by 0.4 Å or more, to under 3.6 Å, are 2 B–Sn from 3.97 to 3.48 Å.", "The final run's finer k-points raised the vacancy's energy by 0.14 eV, which is included. A learned potential (PET-OMat) gave DFT its first guess. It also pushed the atoms around this vacancy to look for other minima, and the lowest that it reached in that way led DFT to the form that counts. Such a search can miss a still lower one. Also relaxed: Sn2 from its first guess, 0.38 eV higher (its largest move is B's 0.20 Å). That comparison is only on the relaxation's coarser k-points. A further site was relaxed only with that potential, which can't rule out Sn1."]}, "run_times": {"this_property": ["The learned potential PET-OMat, relaxations of a supercell with a vacancy (77 atoms, 2 defect positions): 47 s on 16 vCPUs (AMD EPYC).", "r²SCAN relaxation in a fixed cell, 3 runs (3×3×3 k-mesh): from 69 s (78 atoms, 4 steps) to 1.7 min (77 atoms, 5 steps) on 16 vCPUs (AMD EPYC), summing to 4.2 min.", "r²SCAN single point, 6 runs (77 atoms): from 51 s (3×3×3 k-mesh) to 3.6 min (5×5×5 k-mesh) on 16 vCPUs (AMD EPYC), summing to 13 min.", "r²SCAN single point, 2 runs (13 atoms): 17 s (162 k-points) and 39 s (750 k-points) on 4 vCPUs (AMD EPYC).", "Together these used 4.7 vCPU-hours.", "Its runs, timed or not, include those on the perfect crystal, but not any shared ones behind its element's energy."]}}